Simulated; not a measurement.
{"subject": "A step of wet etching: the V–O bond of VO(OH)₂–OVO(OH)₂, attacked in water by water, with 3 further water molecules", "context": "The cluster is a free molecule that stands for one site of V₂O₅, with no lattice to hold it. A metal starts with at most four neighbours here, fewer than it has in many solids, and so may react far more easily than its film. Its levels include its uptake of water, which is taken to be fast, so they aren't like for like with a nonmetal's. It can take up only the case's own few waters, which it shares with any second metal, so it may still have too few. The etchant is met in rinses and every aqueous bath. Clusters and etchants are crossed systematically, so this needn't be a workable etch, and one step's rate isn't a film's etch rate.", "cluster_smiles": "[O]=[V]([OH])([OH])[O:2][V:1](=[O])([OH])[OH]", "etchant_smiles": "[OH2:3]", "numbered_atoms": "1 is the centre, 2 leaves it, and 3 or an atom like it attacks. Protons on N, O, S and halogens are free to move, so the names are of the starting forms.", "total_charge": 0, "method": {"search": "A learned potential (OrbMol-v2), with a correction for the solvent that we fitted to DFT, searched at random for the complexes, intermediates and saddles, with protons passing directly or by way of the other molecules. It kept only paths on which the named etchant breaks the named bond, though a water may bind the centre too, and which leave the cluster's other bonds whole. So an attack by another of the molecules, on another bond or on a capping group may be faster. It also left out structures with a further bridge to a metal, which can be much lower. Most of that search ran on a quicker network that we taught to copy the potential, which then refined the lowest. A second search tried more of the waters on each metal, and other ways of sharing them and their protons, at the minima and saddles of the likelier paths, and a third did so again at those that then seemed to decide the barrier. DFT converged those that seemed clearly lower, and ωB97M-V chose among them. B3LYP-D4 binds each of a metal's ligands about 10 kJ/mol more weakly than ωB97M-V. That, and its liking for H₃O⁺, were then allowed for in choosing those forms, the paths and the side wells. All structures are closed shells, so no path by way of radicals, or of the solid's own electrons and holes, was searched.", "structures_and_vibrations": "B3LYP-D4 in PySCF, in a C-PCM continuum of water with SMD's radii (but at least 2 Å for metals), then converged the lowest candidates, followed each saddle downhill to both its ends by relaxations in short steps, and gave the vibrations, by differences of its forces. Its basis is def2-SVP on H to F, and def2-TZVP on heavier atoms without the main groups' f functions, with diffuse functions on N, chalcogens and halogens. Every structure, vibration and energy here is from DFT or beyond. ", "energies": "Final energies are single points by PySCF, in the def2-TZVPD basis with density fitting, in SMD's continuum of water at 25 °C, with SMD18's radii for Br and I and at least 2 Å for each metal. Elements past Kr have def2's scalar-relativistic core potentials, and there is no other relativity, no spin–orbit coupling and no counterpoise correction. The second continuum is C-PCM, with 1.2 times the van der Waals radii (1.32 Å for H, and at least 2.4 Å for metals) and no surface tensions. The values in a vacuum are on the same structures. There most ions with two or more negative charges don't bind their last electrons, which only the basis holds in. CCSD(T) is a composite estimate of its basis limit in a vacuum, with ωB97M-V's solvation energy added: Hartree–Fock in quadruple zeta, MP2's correlation extrapolated from triple and quadruple zeta (both by PySCF), and Psi4's DLPNO-CCSD(T) less its local MP2 in triple zeta, with its normal cut-offs, but for a tight one on pairs and looser ones on triples. The bases are jun-cc-pV(n+d)Z for H, B to F and Al to Cl, cc-pwCVnZ for the d block, and aug-cc-pwCVnZ less its highest diffuse shell for the heavier p block, with core potentials from Cu on. The d block's outer cores and the heavier p block's d shells are correlated, and other cores are frozen. On 14 small reactions of ours, the local approximation was 0.014 eV (0.6% of their mean size) from canonical CCSD(T) on average, and at most 0.04 eV (3%), and bound every complex a little too weakly.", "charges_and_bond_orders": "Charges, Wiberg's bond orders (both in intrinsic atomic orbitals) and frontier levels are ωB97M-V's in SMD. Atoms are numbered by their lines in that point's own structure, and angles are in degrees.", "free_energies": "A free energy adds to each method's energy the zero-point and thermal terms of a rigid rotor and harmonic oscillator, with Grimme's free-rotor entropy for soft modes, at 1 mol/L. Each state is the lowest arrangement that was found for it, with no symmetry number or entropy of conformers, so values are for one bond. Changes of conformer and of hydrogen bonds, the moves of protons away from an intermediate's centre or within the reactants' and products' complexes, and a metal's uptake of water are all taken to be fast.", "barriers_and_rates": "The barrier is the largest rise in free energy along the path, from the separate reactants, their complex, or any intermediate that is reached before that rise's top. B3LYP-D4, with estimated thermal terms, judges which minima off the path are so reached. But where such a minimum seemed deep enough to raise the barrier, and its way in lay within about 30 kJ/mol of that top, ωB97M-V at 25 °C settles it for all methods. Every method's barrier is along the path that is lowest by ωB97M-V, which needn't be its own lowest. Rates are Eyring's, with no tunnelling or recrossing. The continuum is that of pure water at 25 °C at every temperature, which is a rough stand-in for a hot or concentrated bath, and its own entropy is counted in the energy. Bringing molecules together costs a gas's entropy here, so a barrier from the separate reactants probably grows too fast with temperature, by roughly 15 kJ/mol in 100 K, and these rates give no reliable activation energy."}, "known_errors": "These calculations missed their check against measurements, in every method. On 31 measured rates of molecules in water, ωB97M-V's barriers are 13 kJ/mol (17%) off on average, which is over a hundredfold in rate. It orders 49 of 53 clearly different pairs of molecules' rates rightly, but its differences are about as far off as the measured ones are large. Against 19 etch rates of Si, Ge and their compounds, each taken as one site's barrier, it's 27 kJ/mol (30%) off, and orders only 16 of 21 clear pairs rightly, so it doesn't predict selectivities. Its 22 activation energies are 30 kJ/mol (51%) too low on average. No molecule tested an oxidation, fluoride's attack on Si, or any bond of Si or Ge but Si–O, and nothing tested HfO₂, ZrO₂, a low-k film or any III–V compound but AlN. For metals, ωB97M-V's barriers are 15 kJ/mol (29%) too low on average for eight exchanges on dissolved Al and Ga. Against nine etch rates of metals' oxides they are 44 (54%) too low, and order only 8 of 14 clear pairs rightly. In our own tests, three new searches in place of the one, with an earlier and less thorough way of following them up, moved 102 barriers by 4 kJ/mol (6%) on average, 13 of them by over 10, and by at most 26. Converging and vibrating the structures again in a triple-zeta basis on every atom moved 21 smaller cases' barriers by 1.2 kJ/mol (1.4%) on average, and by at most 4. The forces leave out the grid's response. Adding it, on a finer grid, moved 34 structures' free energies by 0.3 kJ/mol on average (0.4% of a typical barrier), and by at most 3.", "separate_reactants": {"about": "The zero of every level is the cluster alone at 1 mol/L, and the etchant together with its waters at 13.8 mol/L, which is pure water's 55.3 shared among such clusters, each in the continuum. Its metal has taken up no more water there, so the other levels include any that it then binds.", "cluster": {"centre": "V6", "centre's_charge": 1.51, "centre's_neighbours": [{"atoms": "V6–O5", "group": "O(V), which leaves", "length_ang": 1.778, "bond_order": 0.85, "charge": -0.74, "hydrogen_bonds_accepted": 0}, {"atoms": "V6–O7", "group": "O", "length_ang": 1.576, "bond_order": 2.0, "charge": -0.51, "hydrogen_bonds_accepted": 0, "angle_from_the_leaving_atom": 110}, {"atoms": "V6–O8", "group": "OH", "length_ang": 1.769, "bond_order": 0.96, "charge": -0.75, "hydrogen_bonds_accepted": 0, "angle_from_the_leaving_atom": 109}, {"atoms": "V6–O9", "group": "OH", "length_ang": 1.768, "bond_order": 0.96, "charge": -0.75, "hydrogen_bonds_accepted": 0, "angle_from_the_leaving_atom": 109}], "highest_filled_eV": -11.368, "lowest_empty_eV": -0.835}, "etchant_with_its_waters": {"molecules": "4 H₂O", "highest_filled_eV": -11.552}}, "mechanism": "hydrolysis, in which the metal's uptake of water isn't counted as a step of its own", "lowest_path_found": [{"point": "the reactants' complex", "molecules": "V₂H₆O₈ + 3 H₂O", "free_energy_at_25_C_kJ_per_mol": {"ωB97M-V": 18.1, "PBE0-D3(BJ)": 20.8, "r²SCAN-D4": 16.5, "LC-ωPBE-D3(BJ)": 18.5, "ωB97M-V in C-PCM": 22.4}, "energy_without_thermal_terms_by_ωB97M-V_kJ_per_mol": -48.2, "centre": "V6", "centre's_charge": 1.49, "centre's_neighbours": [{"atoms": "V6–O5", "group": "O(V), which leaves", "length_ang": 1.689, "bond_order": 1.25, "charge": -0.74, "hydrogen_bonds_accepted": 0}, {"atoms": "V6–O8", "group": "O", "length_ang": 1.598, "bond_order": 1.85, "charge": -0.58, "hydrogen_bonds_accepted": 1, "angle_from_the_leaving_atom": 111}, {"atoms": "V6–O9", "group": "OH", "length_ang": 1.802, "bond_order": 0.84, "charge": -0.78, "hydrogen_bonds_accepted": 1, "angle_from_the_leaving_atom": 107}, {"atoms": "V6–O12", "group": "OH", "length_ang": 1.8, "bond_order": 0.84, "charge": -0.77, "hydrogen_bonds_accepted": 1, "angle_from_the_leaving_atom": 107}]}, {"point": "saddle 1", "what": "Between the two ends of its descents, V6–O5 breaks.", "unstable_mode_per_cm": "56i", "that_mode_mostly_changes": ["O5–V6"], "free_energy_at_25_C_kJ_per_mol": {"ωB97M-V": 44.9, "PBE0-D3(BJ)": 56.1, "r²SCAN-D4": 48.3, "LC-ωPBE-D3(BJ)": 46.1, "ωB97M-V in C-PCM": 50.4}, "energy_without_thermal_terms_by_ωB97M-V_kJ_per_mol": -27.9, "centre": "V6", "centre's_charge": 1.4, "centre's_neighbours": [{"atoms": "V6–O5", "group": "O(V), which leaves", "length_ang": 2.737, "bond_order": 0.07, "charge": -0.72, "hydrogen_bonds_accepted": 1}, {"atoms": "V6–O7", "group": "O", "length_ang": 1.61, "bond_order": 1.88, "charge": -0.58, "hydrogen_bonds_accepted": 0, "angle_from_the_leaving_atom": 89}, {"atoms": "V6–O8", "group": "O", "length_ang": 1.6, "bond_order": 1.93, "charge": -0.56, "hydrogen_bonds_accepted": 0, "angle_from_the_leaving_atom": 163}, {"atoms": "V6–O9", "group": "OH₂", "length_ang": 2.173, "bond_order": 0.24, "charge": -0.75, "hydrogen_bonds_accepted": 0, "angle_from_the_leaving_atom": 64}, {"atoms": "V6–O10", "group": "OH₂", "length_ang": 2.018, "bond_order": 0.4, "charge": -0.7, "hydrogen_bonds_accepted": 0, "angle_from_the_leaving_atom": 79}, {"atoms": "V6–O12", "group": "OH₂", "length_ang": 2.016, "bond_order": 0.39, "charge": -0.7, "hydrogen_bonds_accepted": 0, "angle_from_the_leaving_atom": 76}]}, {"point": "the products' complex", "molecules": "VH₃O₄ + VH₂O₄⁻ + H₃O⁺ + 2 H₂O", "free_energy_at_25_C_kJ_per_mol": {"ωB97M-V": 42.4, "PBE0-D3(BJ)": 26.5, "r²SCAN-D4": 24.7, "LC-ωPBE-D3(BJ)": 38.9, "ωB97M-V in C-PCM": 47.4}, "energy_without_thermal_terms_by_ωB97M-V_kJ_per_mol": -16.4, "centre": "V6", "centre's_charge": 1.45, "centre's_neighbours": [{"atoms": "V6–O5", "group": "OH(V), which leaves", "length_ang": 4.94, "bond_order": 0, "charge": -0.77, "hydrogen_bonds_accepted": 0}, {"atoms": "V6–O7", "group": "O", "length_ang": 1.635, "bond_order": 1.63, "charge": -0.7, "hydrogen_bonds_accepted": 1}, {"atoms": "V6–O8", "group": "OH", "length_ang": 1.834, "bond_order": 0.72, "charge": -0.8, "hydrogen_bonds_accepted": 1}, {"atoms": "V6–O9", "group": "O", "length_ang": 1.612, "bond_order": 1.8, "charge": -0.66, "hydrogen_bonds_accepted": 0}, {"atoms": "V6–O12", "group": "OH", "length_ang": 1.844, "bond_order": 0.69, "charge": -0.8, "hydrogen_bonds_accepted": 1}]}], "barrier": {"at_25_C_kJ_per_mol": {"ωB97M-V": 44.9, "PBE0-D3(BJ)": 56.1, "r²SCAN-D4": 48.3, "LC-ωPBE-D3(BJ)": 46.1, "ωB97M-V in C-PCM": 50.4}, "range_over_the_methods_kJ_per_mol": 11.2, "that_range_as_percent_of_ωB97M-V's_barrier": 25, "by_ωB97M-V_it_runs": "from the separate reactants to saddle 1", "its_parts_by_ωB97M-V_kJ_per_mol": {"energy_in_a_vacuum": 18.0, "the_continuum": -45.9, "zero_point_energy": 18.7, "thermal_enthalpy": -5.0, "minus_T_times_entropy": 59.2}, "the_same_rise_by_the_structures'_B3LYP-D4_kJ_per_mol": 47.1}, "rates": [{"celsius": 25, "barrier_by_ωB97M-V_kJ_per_mol": 44.9, "log10_of_the_rate_per_second_in_pure_water": {"ωB97M-V": 4.9, "PBE0-D3(BJ)": 3.0, "r²SCAN-D4": 4.3, "LC-ωPBE-D3(BJ)": 4.7, "ωB97M-V in C-PCM": 4.0}}, {"celsius": 80, "barrier_by_ωB97M-V_kJ_per_mol": 55.9, "log10_of_the_rate_per_second_in_pure_water": {"ωB97M-V": 4.6, "PBE0-D3(BJ)": 2.9, "r²SCAN-D4": 4.1, "LC-ωPBE-D3(BJ)": 4.4, "ωB97M-V in C-PCM": 3.8}}, {"celsius": 160, "barrier_by_ωB97M-V_kJ_per_mol": 71.9, "log10_of_the_rate_per_second_in_pure_water": {"ωB97M-V": 4.3, "PBE0-D3(BJ)": 2.9, "r²SCAN-D4": 3.9, "LC-ωPBE-D3(BJ)": 4.1, "ωB97M-V in C-PCM": 3.6}}], "net_reaction": {"about": "That bond's reaction with the neutral reagent, between separate molecules in the continuum with no explicit water, each at 1 mol/L but for water, which is pure. Against eight measured equilibria, ωB97M-V's net reactions are 28 kJ/mol (109%) too favourable for the four in which HF replaces a borate's OH, and 6 (47%) off on average for the rest.", "smiles": "O + [O]=[V]([OH])([OH])[O][V](=[O])([OH])[OH] >> [O]=[V]([OH])([OH])[OH] + [O]=[V]([OH])([OH])[OH]", "free_energy_at_25_C_kJ_per_mol": {"ωB97M-V": 3.1, "PBE0-D3(BJ)": 6.6, "r²SCAN-D4": 6.1, "LC-ωPBE-D3(BJ)": 4.8, "CCSD(T)": 17.9, "ωB97M-V in C-PCM": 2.6}, "energy_without_thermal_terms_by_ωB97M-V_kJ_per_mol": 19.2}, "starts_in_the_search": 11089, "doubts": ["Some of these results are doubtful; see the notes after them."], "series": ["MO(OH)₂–OMO(OH)₂, in which what changes is the element M", "VO(OH)₂–OVO(OH)₂ with each etchant"], "structures_ang": {"the separate cluster": ["O -1.266 1.281 -1.543", "V -0.369 1.630 -0.294", "O 0.998 2.633 -0.795", "O -1.322 2.503 0.913", "O 0.250 0.132 0.435", "V 0.358 -1.636 0.282", "O -0.297 -2.088 -1.078", "O 2.061 -2.111 0.323", "O -0.491 -2.387 1.640", "H 1.143 2.862 -1.730", "H -2.273 2.673 0.785", "H 2.484 -2.547 -0.438", "H -1.276 -2.946 1.501"], "the reactants' complex": ["O -2.098 -0.222 2.289", "V -0.551 -0.349 1.844", "O -0.865 -2.082 0.822", "O 0.331 -0.978 3.036", "O 0.326 0.197 0.205", "V 0.337 0.646 -1.423", "O 1.890 2.803 1.119", "O -1.148 0.727 -2.008", "O 1.275 -0.614 -2.306", "O -2.650 -1.565 -1.082", "O -0.188 1.653 2.250", "O 1.156 2.246 -1.530", "O 1.299 -2.817 -0.525", "H -1.570 -1.943 0.122", "H 1.944 3.755 1.295", "H -0.051 -2.403 0.328", "H 0.635 2.087 1.861", "H -2.291 -0.735 -1.455", "H -3.519 -1.325 -0.723", "H -0.249 1.916 3.182", "H 1.368 -2.117 -1.212", "H 0.958 -0.920 -3.174", "H 0.762 2.961 -2.058", "H 1.690 2.727 0.159", "H 1.208 -3.648 -1.016"], "saddle 1": ["O 0.763 0.772 3.460", "V -0.153 0.289 2.224", "O -0.126 -1.542 2.062", "O -1.860 0.925 2.387", "O 0.429 0.860 0.801", "V -0.563 -0.415 -1.409", "O -1.930 -0.682 -0.600", "O -0.727 -1.027 -2.879", "O 1.428 0.435 -1.594", "O 0.403 -1.931 -0.491", "O 2.956 -1.826 -1.350", "O -1.023 1.525 -1.706", "O -2.392 2.533 0.231", "H 0.192 -2.088 2.799", "H -2.169 1.217 3.260", "H -2.266 1.967 1.034", "H 2.129 -0.258 -1.644", "H 0.281 -1.919 0.506", "H 1.367 -2.031 -0.699", "H 3.218 -2.395 -2.092", "H 3.709 -1.830 -0.737", "H -1.560 1.953 -0.947", "H -0.297 2.125 -1.944", "H -3.341 2.495 0.036", "H 1.531 0.848 -0.710"], "the products' complex": ["O -0.104 1.780 0.657", "V -1.173 1.363 1.768", "O -0.416 0.235 2.870", "O -1.763 2.769 2.677", "O -2.533 0.571 0.992", "V 1.702 -1.913 0.447", "O 0.147 -2.195 0.028", "O 1.709 -1.031 2.055", "O 2.524 -3.295 0.563", "O -0.684 0.365 -3.094", "O -1.957 -0.952 -1.097", "O 2.451 -0.840 -0.852", "O 1.170 1.210 -1.603", "H 0.436 -0.244 2.604", "H -1.446 3.670 2.489", "H 2.404 -1.229 2.704", "H -1.202 -1.465 -0.703", "H -1.255 -0.117 -2.440", "H -1.232 1.081 -3.450", "H -2.635 -1.607 -1.326", "H 0.416 0.890 -2.252", "H -2.391 0.022 0.161", "H 3.387 -0.945 -1.089", "H 0.712 1.494 -0.763", "H 1.735 0.384 -1.345"]}, "notes_on_the_results": {"doubts": ["For the separate cluster: CCSD's T1 diagnostic is large, at 0.034, so CCSD(T) is less sure than usual."]}, "run_times": ["search by a learned potential (OrbMol-v2) plus a model of solvation (25 atoms): 714 s on 32 vCPUs (Intel Xeon).", "convergence of saddles, with the descents to their ends, by B3LYP-D4 in C-PCM water, in PySCF, 2 runs (25 atoms): 551 to 1,136 s each on 16 vCPUs (AMD EPYC, Intel Xeon).", "relaxation of the lowest candidates by B3LYP-D4 in C-PCM water, in PySCF, 5 runs (25 atoms): 141 to 693 s each on 16 vCPUs (AMD EPYC).", "search by a learned potential (OrbMol-v2) plus a model of solvation, 5 runs (12 to 25 atoms): 111 to 923 s each on 16 vCPUs (AMD EPYC).", "vibrations by B3LYP-D4 in C-PCM water, in PySCF, 4 runs (25 atoms): 660 to 817 s each on 32 vCPUs (AMD EPYC).", "def2-TZVPD single points in PySCF, in four functionals in SMD water, and in ωB97M-V also in C-PCM and a vacuum, 6 runs (25 atoms): 975 to 1,335 s each on 8 vCPUs (AMD EPYC, Intel Xeon).", "relaxation of the lowest candidates by B3LYP-D4 in C-PCM water, in PySCF (13 atoms): 726 s on 8 vCPUs (AMD EPYC).", "vibrations by B3LYP-D4 in C-PCM water, in PySCF (13 atoms): 172 s on 16 vCPUs (AMD EPYC).", "relaxation of the lowest candidates by B3LYP-D4 in C-PCM water, in PySCF, 3 runs (3 to 12 atoms): 17 to 133 s each on 4 vCPUs (AMD EPYC).", "vibrations by B3LYP-D4 in C-PCM water, in PySCF, 3 runs (3 to 12 atoms): 7 to 235 s each on 4 vCPUs (AMD EPYC, Intel Xeon).", "search by a learned potential (OrbMol-v2) plus a model of solvation, 2 runs (3 to 8 atoms): 10 to 124 s each on 4 vCPUs (AMD EPYC).", "def2-TZVPD single points in PySCF, in four functionals in SMD water, and in ωB97M-V also in C-PCM and a vacuum, 4 runs (3 to 13 atoms): 18 to 550 s each on 4 vCPUs (AMD EPYC)."]}